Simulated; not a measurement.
{"material": "HfO2 with Si on 6.25% of the cation sites, as a (001) film at 0% biaxial strain", "wanted": "its permittivity, stiffness and piezoelectric constants", "series": ["Fluorite oxides with 2 Si on cation sites, in a cell of 32 formula units, as a (001) film at 0% strain: the host changes", "HfO2 with 2 X on cation sites, in a cell of 32 formula units, as a (001) film at 0% strain: the element X changes", "HfO2 with n Si on cation sites, in a cell of 32 formula units, as a (001) film at 0% strain: the number n changes", "HfO2 with 2 Si on cation sites, in a cell of 32 formula units, as a (001) film: the strain changes"], "method": "Plane-wave PAW DFT in our DFT code, at 0 K, in a neutral periodic cell of 32 formula units, Hf30Si2O64, with a smooth cutoff centred at 570 eV (510 in HSE06). Structures were searched with the learned potential PET-MAD, and relaxed on the forces of r²SCAN+rVV10. The cations are in one fixed quasi-random arrangement. The search for the tetragonal phase leans against forms in which Hf and Zr lose their eighth bond, so such a form can lie lower. The film is a bulk cell with no surfaces, whose plane is held at this strain from the same composition's stress-free polar phase (positive is tensile). It can stretch and shear out of that plane. The other phases are clamped to that plane, each in the lowest of the orientations that fit it best. One that wasn't found may last in an orientation that fits less well. Values in r²SCAN, PBEsol and LDA are each relaxed again in that functional, on its own lattice. Gaps are between the last filled and the first empty level on four k-points that include Γ, after a search for lower electronic states, and HSE06's are on the r²SCAN+rVV10 structures. Optical permittivities and Born charges are by perturbation theory, on k-points that our DFT code refines. The ions' harmonic response, the stiffness and the Berry phases are by finite differences on the k-point (¼, ¼, ¼).", "definitions": "Permittivities are relative and at fixed strain, stiffnesses are at fixed field, and piezoelectric constants are the proper ones. All are those of one domain, with no part from moving walls, hopping defects or a change of phase. Axes 1, 2 and 3 are x, y and z, which lie along or near each cell's a, b and c. In the polar phase a is the long axis, and c points along the polarisation as counted from the fluorite structure. The tetragonal phase has a cell like the fluorite's, and its fourfold axis is that of its largest shift, which is usually a. d33f is along the normal of the film, with the plane across it clamped. A mean is a third of the trace. Stiffnesses are the slopes of the stress in the strained state, and C13 is that of σ3. The effective polar frequency is that at which one vibration with all the Born charges' strength would give the ions' part of the permittivity. The shifts are means along axis 3, for a field or a strain along it, and linearity is tested only there. Coordinations are Hoppe's effective ones.", "known_errors": ["Mean errors of r²SCAN+rVV10 against measurements at room temperature, with marks that were set beforehand: monoclinic and polar fluorites' static permittivity, 17% on 4 values (mark 25%); bulk yttria-stabilised zirconia's static permittivity, 21% on 4 values (mark 20%) and 44% on 1 change with doping, which misses; doped tetragonal and cubic films' static permittivity, 41% on 6 values (mark 25%), which misses; yttria-stabilised zirconia's optical permittivity, 9% on 1 value (mark 10%).", "For HfO2 and its alloys alone, the sizes were off by these amounts: static permittivity −31 to +145% (8 values).", "For ZrO2 and its alloys alone, the sizes were off by these amounts: static permittivity −11 to +27% (6 values); optical permittivity +9% (1 value).", "Laboratories differ by up to about half on these permittivities. Stiffnesses, piezoelectric constants, strained films and uncompensated vacancies weren't checked against measurements.", "Against denser k-meshes, in one or two doped cells, the semilocal permittivities, stiffnesses and e33 moved by 0.2% at most, and the shears' e by under 2%, but the one k-point splits tetragonal HfO2's two equal principal values by up to 6%.", "In 16 polar cells VASP, along our DFT code's patterns of shifts, differed on average by 2.9% in the ions' part of ε33, 3.7% in e33 and 0.6% in C33.", "In 3 doped hafnias, the standard deviation between two or three quasi-random arrangements was 0 to 2% in the monoclinic phase's mean static permittivity, 1 to 5% in the polar one's, 18 to 39% in the tetragonal one's and 7 to 43% in e33.", "In 5 doped zirconias, the standard deviation between two or three quasi-random arrangements was 0 to 1% in the monoclinic phase's mean static permittivity, 1 to 10% in the polar one's, 2 to 7% in the tetragonal one's and 3 to 32% in e33."], "doubts": ["Some of these results are doubtful; see the notes after them."], "phases": {"polar orthorhombic (Pca2₁)": {"mean_static_permittivity": {"r²SCAN+rVV10": 23.4, "r²SCAN": 24.4, "PBEsol": 25.1, "LDA": 23.5}, "static_permittivity_normal_to_the_film": {"r²SCAN+rVV10": 25.9, "r²SCAN": 27.3, "PBEsol": 27.0, "LDA": 25.5}, "static_permittivity_11_22_33": {"r²SCAN+rVV10": [18.4, 26.0, 25.9], "r²SCAN": [18.7, 27.0, 27.3], "PBEsol": [19.7, 28.6, 27.0], "LDA": [18.8, 26.4, 25.5]}, "mean_optical_permittivity": {"r²SCAN+rVV10": 4.64, "r²SCAN": 4.61, "PBEsol": 5.04, "LDA": 5.06}, "e33_C_per_m2": {"r²SCAN+rVV10": -1.92, "r²SCAN": -2.05, "PBEsol": -1.8, "LDA": -1.78}, "e31_C_per_m2": {"r²SCAN+rVV10": -2.48, "r²SCAN": -2.97, "PBEsol": -2.4, "LDA": -1.96}, "e32_C_per_m2": {"r²SCAN+rVV10": -1.6, "r²SCAN": -1.61, "PBEsol": -1.54, "LDA": -1.58}, "e15_C_per_m2": {"r²SCAN+rVV10": -0.58, "r²SCAN": -0.71, "PBEsol": -0.55, "LDA": -0.39}, "e24_C_per_m2": {"r²SCAN+rVV10": 0.73, "r²SCAN": 0.6, "PBEsol": 0.88, "LDA": 0.91}, "d33f_pm_per_V": {"r²SCAN+rVV10": -4.91, "r²SCAN": -5.42, "PBEsol": -4.82, "LDA": -4.49}, "C11_C22_C33_GPa": {"r²SCAN+rVV10": [306, 393, 390], "r²SCAN": [259, 390, 378], "PBEsol": [296, 372, 374], "LDA": [352, 398, 400]}, "C23_C13_C12_GPa": {"r²SCAN+rVV10": [137, 85, 125], "r²SCAN": [134, 62, 113], "PBEsol": [132, 87, 120], "LDA": [146, 114, 144]}, "C44_C55_C66_GPa": {"r²SCAN+rVV10": [88, 51, 106], "r²SCAN": [87, 34, 99], "PBEsol": [81, 49, 97], "LDA": [88, 65, 111]}, "gap_eV": {"r²SCAN+rVV10": 4.93, "r²SCAN": 4.95, "PBEsol": 4.35, "LDA": 4.3, "HSE06": 6.1}, "lattice_constants_A": {"r²SCAN+rVV10": [5.27, 4.988, 5.017], "r²SCAN": [5.298, 4.997, 5.033], "PBEsol": [5.265, 4.988, 5.015], "LDA": [5.207, 4.948, 4.97]}, "what_explains_them_in_r²SCAN+rVV10": {"angles_deg": [90.7, 89.8, 90.0], "volume_per_cation_site_A3": 32.96, "density_g_per_cm3": 10.13, "by_element": {"Si": {"coordination": 5.3, "bond_A": 1.803, "bader_charge_e": 3.3, "mean_born_charge_e": 4.36, "shift_against_O_pm_per_MV_per_cm": 0.41, "shift_against_O_pm_per_percent_of_strain": 0.32}, "Hf": {"coordination": 6.4, "bond_A": 2.116, "bader_charge_e": 2.73, "mean_born_charge_e": 5.18, "shift_against_O_pm_per_MV_per_cm": 0.91, "shift_against_O_pm_per_percent_of_strain": -1.34}, "O": {"coordination": 3.1, "bond_A": 2.08, "bader_charge_e": -1.38, "mean_born_charge_e": -2.56}}, "mean_stress_in_the_plane_GPa": 0.1, "anions'_mean_polar_shift_A": 0.22, "effective_polar_frequency_per_cm": 292, "ions'_part_of_the_permittivity_33": {"linear": 21.3, "between fields of ±1 MV/cm": 21.3}, "with_the_ions_clamped": {"e33_C_per_m2": 0.52, "C33_GPa": 468}, "ions'_part_of_e33_C_per_m2": {"linear": -2.44, "between strains of ±0.5%": -2.44}}}, "tetragonal (P4₂/nmc)": {"orientation": "It has its fourfold axis in the film's plane.", "mean_static_permittivity": {"r²SCAN+rVV10": 28.0, "r²SCAN": 27.8, "PBEsol": 29.1, "LDA": 28.3}, "static_permittivity_normal_to_the_film": {"r²SCAN+rVV10": 32.4, "r²SCAN": 32.0, "PBEsol": 33.7, "LDA": 32.6}, "static_permittivity's_principal_values": {"r²SCAN+rVV10": [18.5, 31.0, 34.6], "r²SCAN": [18.6, 30.4, 34.4], "PBEsol": [19.5, 31.3, 36.6], "LDA": [18.9, 30.3, 35.7]}, "mean_optical_permittivity": {"r²SCAN+rVV10": 4.61, "r²SCAN": 4.58, "PBEsol": 4.99, "LDA": 5.02}, "gap_eV": {"r²SCAN+rVV10": 5.08, "r²SCAN": 5.11, "PBEsol": 4.5, "LDA": 4.46, "HSE06": 6.26}, "lattice_constants_A": {"r²SCAN+rVV10": [5.27, 4.988, 5.035], "r²SCAN": [5.298, 4.997, 5.048], "PBEsol": [5.265, 4.988, 5.036], "LDA": [5.207, 4.948, 4.993]}, "share_of_Hf_and_Zr_with_eight_bonds_of_those_that_vacancies_allow": {"r²SCAN+rVV10": 0.43, "r²SCAN": 0.43, "PBEsol": 0.43, "LDA": 0.43}, "what_explains_them_in_r²SCAN+rVV10": {"angles_deg": [89.5, 86.4, 90.0], "volume_per_cation_site_A3": 33.02, "density_g_per_cm3": 10.113, "by_element": {"Si": {"coordination": 4.0, "bond_A": 1.665, "bader_charge_e": 3.31, "mean_born_charge_e": 3.9, "shift_against_O_pm_per_MV_per_cm": 0.88}, "Hf": {"coordination": 6.3, "bond_A": 2.117, "bader_charge_e": 2.73, "mean_born_charge_e": 5.17, "shift_against_O_pm_per_MV_per_cm": 1.14}, "O": {"coordination": 2.9, "bond_A": 2.061, "bader_charge_e": -1.38, "mean_born_charge_e": -2.55}}, "mean_stress_in_the_plane_GPa": -0.6, "anions'_mean_tetragonal_shift_along_a_b_c_A": [0.35, 0.01, 0.04], "effective_polar_frequency_per_cm": 258, "ions'_part_of_the_permittivity_33": {"linear": 27.7, "between fields of ±1 MV/cm": 27.7}}}, "monoclinic (P2₁/c)": {"orientation": "It has its long axis (when stress-free) in the film's plane and its twofold axis in the film's plane.", "mean_static_permittivity": {"r²SCAN+rVV10": 17.2, "r²SCAN": 17.7, "PBEsol": 17.8, "LDA": 17.1}, "static_permittivity_normal_to_the_film": {"r²SCAN+rVV10": 20.1, "r²SCAN": 20.6, "PBEsol": 20.9, "LDA": 20.0}, "static_permittivity's_principal_values": {"r²SCAN+rVV10": [14.5, 16.8, 20.2], "r²SCAN": [15.0, 17.4, 20.8], "PBEsol": [15.2, 17.2, 21.0], "LDA": [14.6, 16.5, 20.1]}, "mean_optical_permittivity": {"r²SCAN+rVV10": 4.5, "r²SCAN": 4.47, "PBEsol": 4.87, "LDA": 4.9}, "gap_eV": {"r²SCAN+rVV10": 4.72, "r²SCAN": 4.78, "PBEsol": 4.08, "LDA": 4.02, "HSE06": 5.89}, "lattice_constants_A": {"r²SCAN+rVV10": [5.27, 4.988, 5.16], "r²SCAN": [5.298, 4.997, 5.172], "PBEsol": [5.265, 4.988, 5.165], "LDA": [5.207, 4.948, 5.124]}, "what_explains_them_in_r²SCAN+rVV10": {"angles_deg": [90.2, 99.4, 90.0], "volume_per_cation_site_A3": 33.45, "density_g_per_cm3": 9.982, "by_element": {"Si": {"coordination": 4.7, "bond_A": 1.74, "bader_charge_e": 3.3, "mean_born_charge_e": 4.12, "shift_against_O_pm_per_MV_per_cm": 0.4}, "Hf": {"coordination": 6.5, "bond_A": 2.106, "bader_charge_e": 2.72, "mean_born_charge_e": 5.13, "shift_against_O_pm_per_MV_per_cm": 0.6}, "O": {"coordination": 3.1, "bond_A": 2.064, "bader_charge_e": -1.38, "mean_born_charge_e": -2.53}}, "mean_stress_in_the_plane_GPa": -6.4, "effective_polar_frequency_per_cm": 352, "ions'_part_of_the_permittivity_33": {"linear": 15.4, "between fields of ±1 MV/cm": 15.4}}}}, "r²SCAN+rVV10_structure_of_the_polar_phase": {"cell_A": [[10.54, 0.0, 0.0], [0.0, 9.975, 0.0], [0.033, -0.122, 10.033]], "fractional_positions": {"Si": "0.9702 0.0128 0.9972; 0.7848 0.5019 0.7327", "Hf": "0.9825 0.9909 0.5008; 0.0099 0.7685 0.7636; 0.0206 0.7636 0.2454; 0.9742 0.4921 0.9935; 0.9915 0.4990 0.5003; 0.0109 0.2490 0.7430; 0.0156 0.2543 0.2491; 0.7631 0.9881 0.7558; 0.7726 0.9963 0.2394; 0.7272 0.7346 0.9817; 0.7372 0.7589 0.4979; 0.7708 0.4901 0.2574; 0.7282 0.2637 0.9984; 0.7411 0.2655 0.5121; 0.4914 0.9909 0.9983; 0.4894 0.9911 0.5022; 0.5088 0.7463 0.7439; 0.5223 0.7561 0.2496; 0.4733 0.4850 0.0072; 0.4815 0.4965 0.4999; 0.5135 0.2583 0.7509; 0.5231 0.2588 0.2592; 0.2672 0.9943 0.7551; 0.2759 0.9912 0.2529; 0.2345 0.7555 0.0023; 0.2314 0.7619 0.5053; 0.2578 0.4930 0.7524; 0.2622 0.4875 0.2529; 0.2288 0.2481 0.0005; 0.2381 0.2562 0.4992", "O": "0.8535 0.8533 0.8774; 0.8840 0.8577 0.6246; 0.8650 0.8570 0.3676; 0.9296 0.8977 0.1199; 0.9187 0.5932 0.8135; 0.8134 0.5909 0.5825; 0.9326 0.5959 0.3292; 0.8203 0.5991 0.0855; 0.8275 0.3853 0.8666; 0.8919 0.3748 0.6339; 0.8704 0.3558 0.3791; 0.8851 0.3536 0.1199; 0.9330 0.0906 0.8440; 0.8305 0.1067 0.5972; 0.9325 0.0949 0.3317; 0.8251 0.0932 0.0613; 0.6062 0.8741 0.8691; 0.6381 0.8970 0.6227; 0.6182 0.8962 0.3716; 0.6576 0.8780 0.1185; 0.6831 0.6224 0.8090; 0.5668 0.6642 0.5647; 0.6831 0.6550 0.3253; 0.5646 0.6515 0.0687; 0.5841 0.3657 0.8993; 0.6592 0.4011 0.6561; 0.6201 0.3950 0.3920; 0.6355 0.3948 0.1374; 0.6751 0.1466 0.8316; 0.5745 0.1645 0.5727; 0.6909 0.1609 0.3286; 0.5767 0.1472 0.0896; 0.3562 0.8570 0.8769; 0.3860 0.8582 0.6284; 0.3692 0.8534 0.3788; 0.4061 0.8613 0.1261; 0.4239 0.5907 0.8292; 0.3190 0.5972 0.5798; 0.4329 0.5883 0.3209; 0.3104 0.5894 0.0796; 0.3440 0.3592 0.8784; 0.3900 0.3616 0.6284; 0.3667 0.3577 0.3793; 0.3838 0.3473 0.1306; 0.4314 0.0933 0.8270; 0.3220 0.0924 0.5771; 0.4368 0.0941 0.3305; 0.3200 0.0864 0.0707; 0.0895 0.9066 0.9088; 0.1321 0.8968 0.6413; 0.1172 0.8964 0.3863; 0.1681 0.8635 0.1513; 0.1710 0.6620 0.8259; 0.0670 0.6637 0.5813; 0.1792 0.6524 0.3344; 0.0629 0.6529 0.0709; 0.0951 0.3877 0.8707; 0.1395 0.3920 0.6225; 0.1155 0.3908 0.3745; 0.1329 0.3838 0.1229; 0.1788 0.1600 0.8175; 0.0715 0.1578 0.5697; 0.1850 0.1593 0.3184; 0.0630 0.1330 0.0698"}}, "notes_on_the_results": {"doubts": ["The polar phase's softest strain has a modulus of 51 GPa in r²SCAN+rVV10, 34 GPa in r²SCAN, 49 GPa in PBEsol and 65 GPa in LDA, so the constants d that involve it are uncertain.", "In every method the tetragonal cell has distorted with the cell's own period, and only 43% of the Hf and Zr that could have eight bonds keep them. That can halve its permittivity."]}, "run_times": ["one phase's search with PET-MAD, and its r²SCAN+rVV10 relaxations in our DFT code, 3 runs (96 atoms): 246 to 544 s each on 4 vCPUs (AMD EPYC).", "one phase's search with PET-MAD, and its r²SCAN+rVV10 relaxations in our DFT code, 3 runs (96 atoms): 341 to 500 s each on 8 vCPUs (AMD EPYC).", "one phase's r²SCAN+rVV10 relaxations in our DFT code as a clamped film, with starts and steps from PET-MAD, 3 runs (96 atoms): 337 to 745 s each on 8 vCPUs (AMD EPYC).", "r²SCAN+rVV10 relaxations and responses to fields and strains, for 3 phases, in our DFT code (96 atoms): 4,249 s on 16 vCPUs (Intel Xeon).", "the phases relaxed again in r²SCAN, in our DFT code, with steps from PET-MAD (96 atoms): 459 s on 8 vCPUs (AMD EPYC).", "r²SCAN relaxations and responses to fields and strains, for 3 phases, in our DFT code (96 atoms): 1,989 s on 16 vCPUs (AMD EPYC).", "the phases relaxed again in PBEsol, in our DFT code, with steps from PET-MAD (96 atoms): 314 s on 8 vCPUs (AMD EPYC).", "PBEsol relaxations and responses to fields and strains, for 3 phases, in our DFT code (96 atoms): 1,592 s on 16 vCPUs (AMD EPYC).", "the phases relaxed again in LDA, in our DFT code, with steps from PET-MAD (96 atoms): 338 s on 8 vCPUs (AMD EPYC).", "LDA relaxations and responses to fields and strains, for 3 phases, in our DFT code (96 atoms): 973 s on 16 vCPUs (AMD EPYC).", "HSE06 single points in our DFT code, with a search for lower electronic states (96 atoms): 30 s on one H200."]}